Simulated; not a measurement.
{"formula": "Ba6AsP2S", "space_group": "P2_1/c", "property": "Bader charges", "method": {"name": "r²SCAN+rVV10, with Bader's analysis of the density", "program": "our DFT code", "known_error": "In our tests on over 100 crystals, our DFT code's and VASP's mean charges of an element differed by 0.01 e in the median, and by about 0.3 e at most, in perchlorates, where our DFT code's match a calculation with all the electrons."}, "notes": ["Sites are numbered by element in the order of the structure's list, and are given only where an element's atoms differ by 0.05 e or more.", "A Bader charge is not an oxidation state: in a salt it's usually smaller, and in an alloy it also counts how the atoms share the space.", "Our own script averages the atoms' charges, and gives any maximum of the density on a bond between two like atoms of a non-metal or metalloid to those atoms.", "Electrons between the atoms, as in an electride, count as an atom's unless the density has a maximum there.", "The remaining notes are on the crystal's structure and ground state.", "r²SCAN+rVV10 can give a metal moments that are too large, or that the real one lacks, and can choose the wrong order."], "caution": "The crystal's structure or ground state is in some doubt; see the notes after the results.", "structure": {"cell": {"a": 7.701, "b": 8.527, "c": 13.751, "beta": 122.01}, "sites": [["Ba", "4e", 0.0894, 0.0644, 0.2526], ["Ba", "4e", 0.2734, 0.6875, 0.0884], ["Ba", "4e", 0.4058, 0.1862, 0.0815], ["As", "2a", 0, 0, 0], ["P", "4e", 0.3067, 0.1002, 0.7549], ["S", "2d", 0.5, 0, 0.5]], "relaxed_in": "r²SCAN+rVV10", "starting_structure": "a calculated one from the Alexandria database"}, "values": {"mean_charges_e": {"Ba": 1.21, "As": -1.87, "P": -1.94, "S": -1.51}, "charges_of_unlike_sites_e": {"Ba1": 1.12, "Ba2": 1.26, "Ba3": 1.24}, "mean_basin_volumes_Å3": {"Ba": 34.2, "As": 45.4, "P": 48.1, "S": 36.2}}, "ground_state": {"method": "r²SCAN+rVV10", "program": "our DFT code", "energy_above_hull_meV_per_atom": 126, "magnetic_order": "ferromagnetic", "kind_of_order_is_decided_in_this_method": false}, "notes_on_the_results": {"notes": ["The remaining notes are on the crystal's structure and ground state.", "The magnetic order is undecided, since a rougher run with opposed spins, which are slight within the atomic spheres, ended near or below parallel spins and wasn't followed up."]}, "run_times": {"this_property": ["Our DFT code, r²SCAN+rVV10 single point with Bader charges (20 atoms, 120 k-points, spin-polarised): 4.3 min on 16 vCPUs (Intel Xeon)."]}}